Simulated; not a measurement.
{"formula": "CaLa2Ir2", "space_group": "P4/mbm", "property": "electric field gradients and quadrupole couplings", "method": {"name": "r²SCAN", "program": "dft", "known_error": "These runs use's own PAW data, which differ from the ground state's."}, "notes": ["The gradients are for atoms at rest. Vzz is the tensor's principal value of largest size. A coupling is the size of eQVzz/h, for the isotope's tabulated quadrupole moment Q (Stone, IAEA, INDC(NDS)-0833, 2021).", "Spin–orbit coupling is left out, which can move the gradients at and beside Ir. In our tests it moved some heavy elements' by next to nothing, and Bi's in Bi₂Se₃ by over half."], "caution": "Some of these results are doubtful; see the notes after them.", "structure": {"cell": {"a": 7.971, "c": 3.964}, "sites": [["Ca", "2a", 0, 0, 0], ["La", "4h", 0.1573, 0.6573, 0.5], ["Ir", "4g", 0.3589, 0.8589, 0]], "relaxed_in": "r²SCAN", "starting_structure": "a calculated one from the Open Quantum Materials Database"}, "values": {"sites": {"Ca": {"Vzz_1e21_V_per_m2": 3.16, "asymmetry": 0.0, "isotope": "43Ca", "quadrupole_coupling_size_MHz": 3.11, "highest_NQR_line_MHz": 0.667}, "La": {"Vzz_1e21_V_per_m2": 7.45, "asymmetry": 0.68, "isotope": "139La", "quadrupole_coupling_size_MHz": 37.1, "highest_NQR_line_MHz": 7.56}, "Ir": {"Vzz_1e21_V_per_m2": 7.24, "asymmetry": 0.67, "Vzz_axis": "along c", "isotope": "191Ir", "quadrupole_coupling_size_MHz": 143, "highest_NQR_line_MHz": 76.6}}}, "ground_state": {"method": "r²SCAN", "program": "dft", "energy_above_hull_meV_per_atom": 55, "magnetic_order": "none"}, "notes_on_the_results": {"notes": ["By Löwdin's projections in the DFT code, Ir's d orbitals hold 8.24 electrons, and dxy + dx²−y² − (dxz + dyz)/2 − dz² is +0.01, with z along the axis of Vzz. These counts move charge from anions to cations, so they compare only between sites with like neighbours, and to about 0.03 electron. A positive imbalance makes Vzz more positive, but uneven p orbitals, which aren't counted, often outweigh it.", "The gradient at Ir is less sure than the known error says.", "At Ca and La, a coarser mesh of k-points may change the gradient by up to a quarter, or by 0.04 × 10²¹ V/m² where it is small."]}, "run_times": {"this_property": ["r²SCAN single point with electric field gradients (10 atoms, 1,584 k-points): 76 s on 4 vCPUs (Intel Xeon).", "r²SCAN single point with electric field gradients on a coarser k-mesh as a check (10 atoms, 704 k-points): 64 s on 4 vCPUs (Intel Xeon).", "r²SCAN single point (10 atoms, 350 k-points): 31 s on 4 vCPUs (AMD EPYC).", "Together these used 11 vCPU-minutes."]}}